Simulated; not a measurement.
{"formula": "Y2Al", "space_group": "I4/mmm", "property": "optical response and colour of a metal", "method": {"name": "r²SCAN", "program": "dft", "known_error": "In our tests on 21 metals, its reflectance near 633 nm missed the measured one by 4 percentage points in the median, but by 19 to 28 in copper, TiN and AuAl₂, and in an earlier test by 38 in VN."}, "notes": ["The spectrum is that of independent particles, without local fields or spin–orbit coupling. The free electrons' damping isn't calculated, but taken as 0.1 eV. The transitions between bands are smeared by 0.1 eV, and their lifetimes, which would smooth peaks and dips, are left out.", "A reflectance is a flat surface's at normal incidence, and the colour is that of its mirror reflection in daylight. They and ε are means over polarisations. The film is free-standing and has that mean ε, and the sunlight is AM1.5G. The sphere is far smaller than the wavelength, and a value for a range is a mean over photon energy. The dip is the lowest clear local minimum from 390 to 750 nm, and its place is only rough.", "The lowest plasmon is taken as the first energy at which ε₁ rises through zero with an ε₂ under 2, or under 5 if that zero is sharp. The strongest peak of energy loss can lie far higher. Over 8 eV ε₁ often grazes zero, so the plasmon can be many eV wide, and another zero could have counted. Its energy hasn't been tested against measurement."], "caution": "The crystal's structure or ground state is in some doubt; see the notes after the results.", "structure": {"cell": {"a": 3.455, "c": 13.599}, "sites": [["Y", "4e", 0, 0, 0.3541], ["Al", "2a", 0, 0, 0]], "relaxed_in": "r²SCAN", "starting_structure": "a calculated one from the Alexandria database"}, "values": {"unscreened_plasma_energy_of_free_electrons_eV": 3.18, "least_unscreened_plasma_energy_over_polarisations_eV": 2.4, "polarisation_of_plasmon_and_onset": "across c", "lowest_plasmon_eV": 12.5, "interband_onset_eV": null, "reflectance_percent": {"450 nm": 48, "550 nm": 52, "633 nm": 55, "650 nm": 55}, "permittivity_at_633_nm": {"ε1": -2.8, "ε2": 18}, "dip_in_reflectance": {"wavelength_nm": 420, "reflectance_percent": 43}, "interband_ε2": {"0.5 eV": 44, "0.75 eV": 53, "1 eV": 44, "1.25 eV": 26, "1.5 eV": 15, "2 eV": 17, "3 eV": 11, "5 eV": 4.5}, "plasmonic_quality_−ε1/ε2_at_633_nm": 0.15, "colour_CIELAB": {"L*": 77, "a*": 0, "b*": 5, "C*": 5}, "sunlight_absorbed_by_an_opaque_piece_percent": 43, "daylight_through_a_10_nm_film_percent": 30, "width_of_hyperbolic_range_eV": 0.0, "absorption_of_a_small_sphere_in_water_um2_per_um3": {"400 to 700 nm": 20, "700 to 1350 nm": 6.7}, "mean_interband_ε2_from_800_to_2500_nm": 37}, "ground_state": {"method": "r²SCAN", "program": "dft", "energy_above_hull_meV_per_atom": 55, "magnetic_order": "none"}, "notes_on_the_results": {"notes": ["The free electrons' plasma energy is 3.18 eV (3.5 across c and 2.4 along c). The plasmon is given for light polarised across c, where the crystal conducts best. That polarisation's ε₁ first rises through zero at 0.49 eV, but with an ε₂ of 49 that is too damped to count as a plasmon. The lowest zero that is sharp, or has little loss, is the plasmon at 12.50 eV.", "Up to 8 eV, the mean ε₂ of the transitions between bands has local peaks of 53 at 0.8 eV, 20 at 1.9 eV, 14 at 3.2 eV and 4.9 at 7.1 eV. For light polarised across c, the ε₂ of the transitions between bands is already over 1 at 0.3 eV, the lowest energy that is looked at, so no onset is given. A clear window, in which it stays under 1 just above the plasmon, is looked for only where the plasmon lies under 5 eV.", "At 633 nm, by axis, ε is −0.27 + 18i across c and −7.7 + 20i along c. Depending on the polarisation, it reflects 52% across c and 62% along c, a contrast of 10 points.", "Between 0.5 and 5 eV, a small sphere of it in water absorbs with its most prominent peak at 1.60 eV, where its cross-section for each volume is 11 μm² per μm³ and ε is 0.65 + 14i for the polarisation that absorbs most. By 5 eV that cross-section has risen further, to 102. The sphere's plasmon needs ε₁ near −3.5 and a small ε₂.", "From 5.18 eV to 5.64 eV, ε₁ is negative for one polarisation and positive for another, and that is the widest of several such stretches. But to count as hyperbolic it has to be larger in size than ε₂ in both, and no such range is 0.05 eV wide. Within that stretch it comes nearest at 5.36 eV, where ε is −3.2 + 3.9i across c and 1.0 + 4.5i along c.", "The remaining notes are on the crystal's structure and ground state.", "Started from a learned potential's guess instead, DFT relaxes the crystal into another form, with space group I4/mmm and 27.08 Å³ per atom, which is 12 meV per atom lower.", "The crystal lies 55 meV per atom above another structure of this formula, one from the Materials Project in space group Pnma."]}, "run_times": {"this_property": ["r²SCAN single point with independent-particle optics (3 atoms, 800 k-points, 400-point k-mesh for the optics, 46 bands, k·p interpolation between the k-points): 26 s on 4 vCPUs (Intel Xeon)."]}}